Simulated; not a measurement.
{"formula": "BaPO3F", "space_group": "P2_1/c", "property": "dielectric response", "method": {"name": "r²SCAN perturbation theory, at 0 K", "program": "dft", "known_error": "In our tests against measurements, in r²SCAN, electronic permittivities of main-group and closed-shell compounds were typically 4% too high (65 crystals), and static ones under 20 were 4% off (85, mostly measured at room temperature)."}, "notes": ["The indices and the reflectance, at normal incidence, hold well below the gap and above the vibrations, and the polarisability is by Clausius and Mossotti's relation. A single permittivity is a mean over directions, and the single index and the reflectance follow from the mean electronic permittivity. The principal indices are listed lowest first, and the birefringence is their spread.", "Tensors have x along a and y in the plane of a and b, and a Born tensor is that of the atom at its site's listed position, with a row for each direction of the field. An element's sites are numbered in the structure's order.", "The listed frequencies are harmonic, at Γ and transverse, with each degenerate set given once. Stability away from Γ wasn't calculated.", "The remaining notes are on the crystal's structure and ground state.", "The gap in r²SCAN is typically 20 to 30% too narrow, by our tests."], "structure": {"cell": {"a": 9.307, "b": 8.716, "c": 9.178, "beta": 104.63}, "sites": [["Ba", "4e", 0.0263, 0.1768, 0.1905], ["Ba", "4e", 0.4307, 0.6778, 0.7897], ["P", "4e", 0.2221, 0.5715, 0.0321], ["P", "4e", 0.2774, 0.0578, 0.9805], ["O", "4e", 0.114, 0.0932, 0.9164], ["O", "4e", 0.1446, 0.6873, 0.1074], ["O", "4e", 0.164, 0.5666, 0.8624], ["O", "4e", 0.3237, 0.5993, 0.4424], ["O", "4e", 0.3338, 0.1023, 0.1442], ["O", "4e", 0.3895, 0.5723, 0.0853], ["F", "4e", 0.1763, 0.0934, 0.5859], ["F", "4e", 0.3582, 0.1786, 0.8933]], "relaxed_in": "r²SCAN", "starting_structure": "a calculated one from the Materials Project"}, "values": {"static_permittivity": 8.99, "electronic_permittivity": 2.6, "ionic_permittivity": 6.38, "refractive_index": 1.61, "principal_refractive_indices": [1.606, 1.613, 1.621], "birefringence": 0.014, "reflectance_below_the_gap": 0.055, "electronic_polarisability_Å3_per_formula_unit": 7.49, "static_permittivity_tensor": [[9.07, 0, 1.54], [0, 7.69, 0], [1.54, 0, 10.2]], "electronic_permittivity_tensor": [[2.59, 0, 0.02], [0, 2.6, 0], [0.02, 0, 2.61]], "born_charges_e": [{"site": "Ba1", "mean": 2.7, "tensor": [[2.66, -0.02, -0.09], [-0.02, 2.78, -0.03], [-0.07, -0.05, 2.66]]}, {"site": "Ba2", "mean": 2.7, "tensor": [[2.63, -0.13, -0.04], [-0.13, 2.83, 0.07], [-0.04, 0.04, 2.65]]}, {"site": "P1", "mean": 3.2, "tensor": [[3.2, -0.03, 0.07], [-0.04, 3.03, -0.02], [0.07, 0.12, 3.36]]}, {"site": "P2", "mean": 3.17, "tensor": [[3.21, -0.1, 0.25], [-0.24, 3.13, 0.13], [0.22, 0.16, 3.17]]}, {"site": "O1", "mean": -1.63, "tensor": [[-1.91, 0.22, -0.4], [0.19, -1.46, 0.03], [-0.33, 0.03, -1.52]]}, {"site": "O2", "mean": -1.58, "tensor": [[-1.7, 0.29, 0.29], [0.35, -1.39, -0.24], [0.3, -0.25, -1.66]]}, {"site": "O3", "mean": -1.64, "tensor": [[-1.38, -0.04, -0.14], [-0.03, -1.38, -0.11], [-0.19, -0.24, -2.17]]}, {"site": "O4", "mean": -1.56, "tensor": [[-1.32, -0.37, 0.07], [-0.46, -2.02, 0.35], [0.08, 0.31, -1.34]]}, {"site": "O5", "mean": -1.6, "tensor": [[-1.39, -0.06, -0.2], [-0.02, -1.45, -0.17], [-0.24, -0.23, -1.95]]}, {"site": "O6", "mean": -1.61, "tensor": [[-1.97, 0.24, -0.32], [0.14, -1.34, 0.03], [-0.29, 0.01, -1.5]]}, {"site": "F1", "mean": -1.08, "tensor": [[-0.83, 0.47, 0.16], [0.46, -1.67, -0.36], [0.15, -0.33, -0.74]]}, {"site": "F2", "mean": -1.07, "tensor": [[-1.19, -0.46, 0.36], [-0.42, -1.06, 0.35], [0.34, 0.33, -0.96]]}], "infrared_active_frequencies_cm-1": [55, 58, 63, 69, 72, 78, 79, 80, 89, 92, 94, 100, 103, 108, 110, 111, 115, 122, 131, 135, 140, 143, 148, 155, 155, 163, 165, 165, 178, 185, 185, 191, 205, 360, 361, 372, 377, 382, 389, 390, 401, 510, 512, 515, 516, 523, 525, 530, 535, 538, 541, 548, 553, 727, 738, 747, 759, 1002, 1003, 1004, 1006, 1125, 1126, 1141, 1151, 1165, 1172, 1189, 1201], "permittivity_that_each_adds": [0.46, 0.0, 0.01, 0.96, 0.03, 0.06, 0.0, 0.14, 0.2, 0.04, 0.25, 0.08, 0.1, 0.13, 0.1, 0.14, 0.5, 0.01, 0.38, 0.06, 0.71, 0.24, 0.11, 0.03, 0.0, 0.1, 0.1, 0.45, 0.08, 0.09, 0.1, 0.05, 0.06, 0.0, 0.0, 0.0, 0.0, 0.0, 0.0, 0.0, 0.0, 0.0, 0.04, 0.0, 0.07, 0.0, 0.02, 0.0, 0.08, 0.0, 0.0, 0.0, 0.0, 0.07, 0.02, 0.07, 0.0, 0.01, 0.01, 0.0, 0.0, 0.0, 0.11, 0.02, 0.02, 0.04, 0.0, 0.0, 0.02], "other_optical_frequencies_cm-1": [43, 51, 58, 63, 66, 69, 72, 78, 84, 85, 87, 94, 97, 102, 104, 111, 111, 115, 124, 130, 135, 138, 141, 144, 146, 150, 151, 152, 162, 164, 167, 168, 174, 189, 189, 190, 358, 361, 367, 370, 377, 379, 382, 403, 515, 519, 526, 526, 529, 533, 536, 537, 540, 541, 547, 556, 726, 731, 742, 744, 1001, 1003, 1008, 1009, 1136, 1139, 1141, 1148, 1164, 1172, 1183, 1202], "highest_polar_longitudinal_frequency_cm-1": 1220}, "ground_state": {"method": "r²SCAN", "program": "dft", "energy_above_hull_meV_per_atom": 0, "magnetic_order": "none"}, "notes_on_the_results": {"notes": ["Of the 6.38 that the ions add to the mean permittivity, 0.96 comes from the vibration at 69 cm⁻¹ (kinetic energy 35% O, 33% Ba and 29% F) and 0.71 from that at 140 cm⁻¹ (67% O and 22% Ba). The lowest vibration that adds 0.1 or more is at 55 cm⁻¹ (40% O, 38% F and 12% Ba), and adds 0.46. The polar vibrations' mean frequency, weighted by what each adds and taken over inverse squares, is 99 cm⁻¹.", "The lowest optical vibration's kinetic energy is 47% Ba, 30% O and 17% F, and the highest one's 55% O and 45% P.", "The structure's symmetry forbids piezoelectricity."]}, "run_times": {"this_property": ["r²SCAN DFPT Γ-point phonons, permittivity and Born charges with their ground state (48 atoms, 18 k-points, further k-points of its own for the field's response): 3.4 min on 16 vCPUs (AMD EPYC)."]}}